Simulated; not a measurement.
{"material": "amorphous Sb₃₁Se₅₆S₁₃", "nominal_atomic_percent": {"S": 13.0, "Sb": 31.0, "Se": 56.0}, "how_its_cells_were_made": "A learned potential (a NEP) cooled 6 melts of about 100 atoms (starting temperature 1200 K) at 0.7 to 2.1 K/ps, under 0.3 GPa, and another, PET-MAD, annealed them. VASP, in r²SCAN+rVV10 without spin, then relaxed each glass's atoms and volume at 0 K. The melts were cooled under a load, which was chosen to bring six trial glasses near their measured densities. So fast a quench leaves more disorder than a real glass has, and the composition may really crystallise or unmix.", "cell": "Number 3 of 6. One cell's values scatter about the glass's.", "atoms_in_the_cell": {"S": 13, "Sb": 30, "Se": 55}, "structure": {"method": "A learned potential's quench, last relaxed in r²SCAN+rVV10 by our DFT code.", "cubic_cell_side_angstrom": 14.139, "positions_angstrom": {"S": [[5.11, 12.0, 11.24], [5.92, 4.34, 11.06], [6.43, 2.89, 3.08], [4.29, 12.04, 2.85], [8.14, 3.12, 13.3], [4.65, 2.03, 13.55], [2.38, 8.21, 7.78], [9.17, 11.79, 3.99], [11.64, 5.11, 9.88], [11.26, 6.27, 3.45], [7.17, 2.78, 7.95], [0.29, 1.41, 6.81], [3.39, 3.66, 2.04]], "Sb": [[2.41, 0.42, 1.8], [9.93, 1.1, 9.01], [6.28, 0.45, 3.53], [0.26, 14.1, 4.79], [11.93, 3.29, 4.26], [8.15, 3.31, 5.11], [10.79, 10.55, 8.07], [9.37, 5.53, 1.92], [4.96, 4.41, 0.21], [2.61, 7.84, 12.47], [11.1, 11.53, 11.83], [10.23, 9.53, 4.14], [5.0, 3.73, 8.85], [1.7, 5.42, 9.6], [10.41, 8.49, 0.46], [2.31, 6.3, 1.73], [6.75, 8.36, 8.41], [7.16, 9.78, 12.71], [4.59, 4.68, 4.01], [11.79, 2.55, 12.58], [3.86, 10.29, 9.9], [6.27, 0.46, 7.78], [4.11, 11.95, 13.5], [9.93, 7.65, 10.88], [6.39, 2.01, 11.81], [12.99, 3.34, 8.75], [3.73, 8.13, 5.72], [0.78, 10.07, 7.31], [10.0, 6.85, 6.98], [2.3, 10.69, 3.53]], "Se": [[11.25, 13.82, 7.13], [2.71, 5.24, 13.22], [11.51, 4.87, 14.02], [13.46, 4.74, 1.23], [5.97, 10.58, 2.94], [11.46, 0.32, 10.92], [12.38, 10.96, 5.59], [11.1, 13.26, 0.66], [1.35, 8.6, 0.46], [2.28, 6.17, 4.72], [3.76, 2.77, 5.83], [6.93, 13.16, 13.57], [12.36, 0.86, 1.68], [8.23, 0.72, 5.31], [11.8, 0.48, 3.99], [4.78, 6.88, 2.02], [2.58, 0.51, 12.18], [7.16, 11.56, 4.85], [1.63, 10.92, 12.59], [9.7, 3.02, 2.86], [5.5, 6.62, 6.81], [7.93, 6.4, 4.01], [11.85, 8.99, 12.42], [8.53, 8.98, 6.49], [4.36, 1.31, 9.5], [8.3, 6.13, 8.85], [8.93, 10.6, 0.36], [0.07, 5.31, 7.58], [0.98, 1.96, 3.3], [0.64, 3.26, 10.64], [8.83, 9.87, 10.08], [10.14, 3.96, 11.07], [12.9, 12.17, 13.64], [8.07, 13.46, 9.32], [8.11, 7.31, 12.87], [0.85, 12.43, 2.22], [11.81, 8.18, 8.4], [0.52, 7.26, 11.01], [10.64, 3.47, 6.42], [2.22, 12.66, 9.03], [5.44, 10.62, 7.85], [5.29, 8.02, 10.54], [1.18, 12.86, 11.11], [12.71, 11.28, 9.78], [13.79, 9.1, 5.15], [1.06, 1.18, 13.82], [8.13, 8.41, 2.7], [4.99, 9.59, 0.15], [4.02, 0.62, 4.97], [13.48, 13.84, 7.95], [2.38, 11.66, 5.96], [9.41, 1.32, 13.43], [12.98, 6.86, 2.16], [8.04, 0.07, 1.18], [11.9, 9.91, 2.2]]}}, "density": {"method": "The volume that VASP's r²SCAN+rVV10 gave after the learned potential's quench.", "known_error": "It was about 4% under the measured density in 32 chalcogenide glasses and films.", "g_per_cm3": 4.94}, "thermal_conductivity": {"method": "Calculated by the harmonic theory of Allen and Feldman, in r²SCAN+rVV10 without spin, by our plane-wave PAW DFT code. That relaxed the cell's atoms again at its volume, to 0.003 eV/Å, and found its force constants by perturbation theory, at 300 eV and Γ. They were interpolated to 4×4×4 wavevectors. The long-ranged forces of the Born charges are left out in this cell, where the filled and empty levels at that k-point, which may be a defect's, lie within 0.5 eV, and the levels there are smeared by 0.05 eV. A mode's diffusivity sums its couplings to the others by the heat flux, and we gave that sum's delta function a Gaussian's standard deviation of 0.37 meV, which is four spacings of the lower half of the modes. The modes have Bose–Einstein statistics, and the structure is frozen at every temperature. Anharmonicity, the long free paths of sound waves, any electrons' heat and a film's interfaces are left out.", "known_error": "It usually reads low, and it failed its check on changes. For about 35 chalcogenide glasses and films at room temperature, it gave a median of about 0.75 of the measured value, and 0.6 to 1.15 for eight in ten. Most bulk selenides read about 0.7, as did Ge₂Sb₂Te₅, the best-measured film, while one laboratory's films and two Te-rich glasses mostly read high. It followed the changes among bulk Ge–Ga–Se glasses, but among like tellurides it did worse than assuming none. Other temperatures are unchecked, and many such glasses soften or crystallise below 600 K.", "cautions": ["Some of these results are doubtful; see the notes after them."], "at_300_k_w_per_m_k": 0.171, "along_x_y_and_z_at_300_k_w_per_m_k": [0.151, 0.152, 0.21], "by_temperature_w_per_m_k": {"100 K": 0.157, "150 K": 0.165, "200 K": 0.169, "250 K": 0.17, "300 K": 0.171, "400 K": 0.172, "500 K": 0.173, "600 K": 0.173}, "notes_on_the_results": {"cautions": ["In this cell, some interpolated modes away from Γ are imaginary, and are left out."]}}, "notes_on_the_results": {"remarks": ["1 of the 6 melts showed Bragg peaks at first, and ended amorphous only when cooled again, faster."]}, "run_times": ["r²SCAN+rVV10 relaxation, perturbation theory and Allen–Feldman sums in our DFT code (98 atoms): 768 s on 16 vCPUs (AMD EPYC)."]}